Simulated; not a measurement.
{"formula": "InBi", "space_group": "Immm", "property": "Bader charges", "method": {"name": "r²SCAN+rVV10, with Bader's analysis of the density", "program": "our DFT code", "known_error": "In our tests on over 100 crystals, our DFT code's and VASP's mean charges of an element differed by 0.01 e in the median, and by about 0.3 e at most, in perchlorates, where our DFT code's match a calculation with all the electrons."}, "notes": ["A Bader charge is not an oxidation state: in a salt it's usually smaller, and in an alloy it also counts how the atoms share the space.", "Our own script averages the atoms' charges, and gives any maximum of the density on a bond between two like atoms of a non-metal or metalloid to those atoms.", "Electrons between the atoms, as in an electride, count as an atom's unless the density has a maximum there.", "The values leave out spin–orbit coupling."], "caution": "The crystal's structure or ground state is in some doubt; see the notes after the results.", "structure": {"cell": {"a": 3.355, "b": 5.623, "c": 6.215}, "sites": [["In", "2a", 0, 0, 0], ["Bi", "2c", 0.5, 0.5, 0]], "relaxed_in": "r²SCAN+rVV10", "starting_structure": "a calculated one from the Alexandria database"}, "values": {"mean_charges_e": {"In": 0.25, "Bi": -0.25}, "mean_basin_volumes_Å3": {"In": 25.5, "Bi": 33.1}}, "ground_state": {"method": "r²SCAN+rVV10", "program": "our DFT code", "energy_above_hull_meV_per_atom": 35, "magnetic_order": "none"}, "notes_on_the_results": {"notes": ["The remaining notes are on the crystal's structure and ground state.", "The crystal lies 35 meV per atom above another structure of this formula, one from the Materials Project in space group F-43m.", "Another structure of this formula, a measured one (COD 9008957) in space group P4/nmm, lies 22 meV per atom below the crystal."]}, "run_times": {"this_property": ["Our DFT code, r²SCAN+rVV10 single point with Bader charges (2 atoms, 3,600 k-points): 12 s on 4 vCPUs (Intel Xeon)."]}}